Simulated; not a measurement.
{"formula": "Cd4As2I3", "space_group": "Pa-3", "property": "relaxed structure and ground state", "method": {"name": "rev-vdW-DF2", "program": "VASP 6.6.1", "in_general": "The crystal is relaxed with density functional theory in VASP, a plane-wave PAW code, using rev-vdW-DF2, a nonlocal van der Waals functional, with spin. DFT starts from a learned potential's guess (PET-MAD or PET-OMat) where that lies near the starting structure, and from the starting structure too where the guess goes far. A few collinear magnetic orders are tried wherever a moment survives, and the relaxation keeps the starting symmetry unless such an order lowers it. All this is at 0 K, for perfectly ordered crystals, without zero-point energy, spin–orbit coupling or a Hubbard U. VASP gives the energies, forces and stresses, and our own optimiser moves the atoms and the cell, with the stress corrected for the finite cutoff.", "caveats": ["Spin–orbit coupling, which is left out, may narrow this gap. In our tests on 207 iodides, pooled over methods from PBE and r²SCAN to hybrids and G₀W₀, it took 0.2 eV off the gap in the median, and up to 0.5."]}, "values": {"volume_Å3_per_atom": 31.23, "density_g_per_cm3": 5.79, "formation_energy_eV_per_atom": -0.344, "band_gap_eV": 1.23, "least_direct_gap_eV": 1.25, "magnetic_order": "none"}, "structure": {"cell": {"a": 13.101}, "sites": [["Cd", "8c", 0.2182, 0.2182, 0.2182], ["Cd", "24d", -0.0005, 0.2445, 0.5323], ["As", "8c", 0.1039, 0.1039, 0.1039], ["As", "8c", 0.4462, 0.4462, 0.4462], ["I", "24d", 0.0612, 0.742, 0.6889]], "relaxed_in": "rev-vdW-DF2", "starting_structure": "a measured one from the Crystallography Open Database", "before_relaxation": {"space_group": "Pa-3", "cell": {"a": 12.993}, "sites": [["Cd", "8c", 0.2176, 0.2176, 0.2176], ["Cd", "24d", 0.0048, 0.2417, 0.5341], ["As", "8c", 0.1033, 0.1033, 0.1033], ["As", "8c", 0.4467, 0.4467, 0.4467], ["I", "24d", 0.0631, 0.7433, 0.6862]]}}, "measured": ["Measured at an unlisted temperature: a = 12.993 Å (Gallay et al., Acta Crystallographica B, 1975; COD 1001624). The relaxed volume is 2.5% larger. In the measured cell, the relaxed fractional coordinates put every atom within 0.09 Å of its measured place."], "notes_on_the_results": {"notes": ["Relaxed Cd₄As₂I₃: space group Pa-3, 72 atoms in the primitive cell, 31.23 Å³ per atom, 5.79 g/cm³", "Neighbours: Cd1 has 1 As at 2.59 Å and 3 I at 2.96 Å [CdAsI₃, with angles of 89 and 126°]. Cd2 has 2 As at 2.59 and 2.61 Å (147° apart) and 4 I at 3.01 to 3.74 Å. As1 has 4 Cd at 2.59 Å. As2 has 1 As at 2.44 Å and 3 Cd at 2.61 Å. I has 5 Cd at 2.96 to 3.74 Å. The shortest Cd–Cd distance is 3.79 Å.", "Formation energy: −0.344 eV per atom, from hcp Cd (space group P6_3/mmc), grey As (space group R-3m) and solid I₂ (space group Cmce).", "Magnetism: no moments survive from a start with parallel spins.", "Band gap (rev-vdW-DF2): 1.23 eV, indirect, from a point near k = (0.33, 0, 0) to Γ. At their nearest, the two edges' k-points lie 0.16 Å⁻¹ apart. The least direct gap is 1.25 eV, at Γ. Spin–orbit coupling, which is left out, may narrow this gap. In our tests on 207 iodides, pooled over methods from PBE and r²SCAN to hybrids and G₀W₀, it took 0.2 eV off the gap in the median, and up to 0.5. Here k is in the reciprocal axes of the conventional cell."]}, "run_times": {"this_calculation": ["The learned potential PET-MAD, first guess at the structure, which DFT may not use (72 atoms): 12 s on 4 vCPUs (Intel Xeon).", "VASP, rev-vdW-DF2 single point, 2 runs (72 atoms): 17 min (4 k-points, spin-polarised, light settings) and 47 min (3×3×3 k-mesh) on 32 vCPUs.", "The learned potential PET-OMat, finite-difference Hessian to precondition DFT's relaxation (72 atoms): 11 s on 4 vCPUs (Intel Xeon).", "VASP, rev-vdW-DF2 relaxation (72 atoms, 4 k-points, 3 steps): 24 min on 32 vCPUs (AMD EPYC).", "VASP, rev-vdW-DF2 single point with band energies (72 atoms, 4 k-points, bands at 32 k-points): 3.6 h on 32 vCPUs (Intel Xeon).", "Together these used 163 vCPU-hours."]}}